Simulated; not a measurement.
{"formula": "BaHo2ZnO5", "space_group": "Pnma", "property": "orbital make-up of the electronic states", "method": {"name": "r²SCAN, with Löwdin's projections of the states", "program": "our DFT code", "known_error": "In our tests on 61 crystals, our DFT code and VASP agreed within 0.05 eV on a centre and 1 point on a share nine times in ten, but another choice of orbitals often changes a share by 10 to 60% of itself, and typically moves a centre by 0.1 eV, or by 0.3 for an early metal's d and 0.7 for a metal's p."}, "notes": ["Our DFT code projects the states on free atoms' orbitals, made orthogonal by Löwdin's method, and our own script averages over energy, so counts and shares are approximate.", "A shell's centre is the mean energy of the middle 80% of its filled states, over all its element's atoms, and its marks are the means around their 10% and 90% points. Its count includes its share of the bonds, so a formally empty shell has one too.", "What a shell has below the lowest energy that is counted, as in the 2s bands of N, O and F, is left out, so its count can be short.", "In our tests against measurement (in arXiv:1505.05245 and arXiv:2007.11150), r²SCAN put the d states of Zn and Cd 1.6 to 3.2 eV too high.", "Energies are from the valence-band top, and states are counted down to −12 eV, or −17 for Ba 5p and Zn 3d. A shell may have gaps between its marks, so its centre is a mean and needn't be a level. Weight in a distant band can pull a mark far out, and the centre too.", "The shares of the highest filled and the lowest empty state are means over any states that are degenerate with them. Those within 0.3 eV can differ, since a flatter band nearby can outweigh that state.", "The rest of the states lies in shells that aren't named, such as most elements' outer s, or in no orbital, as between the atoms. At the lowest empty state it is so large that the named shells are a poor description. Most metals' empty p shells aren't projected on, so their neighbours' counts and shares take in part of that weight.", "The empty d shell of Ba is projected on for the shares, and not for the counts.", "The d shells of Ba and Ho are wide enough to take in part of the neighbours' states, so their weight in the filled states can be too high.", "These states are calculated without spin–orbit coupling, which would split Ba 5p.", "The remaining notes are on the crystal's structure and ground state.", "Ho is calculated as trivalent, with its 4f electrons held in the core, so their moment and levels are left out. Its PAW file is pslibrary's, regenerated with an added f projector that was set by agreement with VASP.", "The gap in r²SCAN is usually too narrow, but the 4f levels that are left out, above all Pr's and Tb's, can really lie inside a wide gap, and make the real one narrower still."], "values": {"filled_shells": {"Ba 5p": {"electrons_per_atom": 5.9, "centre_eV": -11.37, "lower_mark_eV": -11.6, "upper_mark_eV": -10.4}, "Ho 5d": {"electrons_per_atom": 1.3, "centre_eV": -2.92, "lower_mark_eV": -5.2, "upper_mark_eV": -1.4}, "Zn 3d": {"electrons_per_atom": 9.9, "centre_eV": -5.14, "lower_mark_eV": -5.5, "upper_mark_eV": -2.7}, "O 2p": {"electrons_per_atom": 5.1, "centre_eV": -2.13, "lower_mark_eV": -4.3, "upper_mark_eV": -0.8}}, "shares_within_0.3_eV_of_the_valence_band_top_percent": {"O 2p": 84, "Zn 3d": 12, "Ho 5d": 1, "the rest": 2}, "shares_within_0.3_eV_of_the_conduction_band_bottom_percent": {"Ho 5d": 44, "Ba 5d": 26, "O 2p": 12, "Zn 3d": 1, "the rest": 17}, "shares_of_the_highest_filled_state_percent": {"O 2p": 84, "Zn 3d": 14, "the rest": 2}, "shares_of_the_lowest_empty_state_percent": {"Ho 5d": 32, "Ba 5d": 15, "O 2p": 11, "Zn 3d": 1, "the rest": 41}}, "structure": {"cell": {"a": 12.267, "b": 5.682, "c": 7.028}, "sites": [["Ba", "4c", 0.1005, 0.25, 0.0775], ["Ho", "4c", 0.2079, 0.25, 0.6205], ["Ho", "4c", 0.4255, 0.25, 0.9006], ["Zn", "4c", 0.3492, 0.25, 0.309], ["O", "4c", 0.3988, 0.25, 0.5758], ["O", "8d", 0.0658, 0.5021, 0.6651], ["O", "8d", 0.2247, 0.0008, 0.3594]], "relaxed_in": "r²SCAN", "starting_structure": "a measured one from the Crystallography Open Database"}, "ground_state": {"method": "r²SCAN", "program": "our DFT code", "energy_above_hull_meV_per_atom": 0, "magnetic_order_without_4f_moments": "none"}, "notes_on_the_results": {"notes": ["The highest energy at which Ba 5p holds most of the states is −11.05 eV, and the next band begins 5.35 eV above that."]}, "run_times": {"this_property": ["Our DFT code, r²SCAN single point with density of states, 2 runs (36 atoms, 60 k-points, 400-point k-mesh for the density of states): 78 to 81 s each on 16 vCPUs (AMD EPYC).", "Of these, the runs added for the analysis of the shells (methods run: r²SCAN) used 21 vCPU-minutes.", "Of these, the runs added for the analysis of the band edges (methods run: r²SCAN) used 22 vCPU-minutes.", "A calculation may also rest on runs that weren't added for it."]}}